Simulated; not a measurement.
{"formula": "RhV3S6", "space_group": "P-1", "property": "Bader charges", "method": {"name": "r²SCAN, with Bader's analysis of the density", "program": "our DFT code", "known_error": "In our tests on over 100 crystals, our DFT code's and VASP's mean charges of an element differed by 0.01 e in the median, and by about 0.3 e at most, in perchlorates, where our DFT code's match a calculation with all the electrons."}, "notes": ["A Bader charge is not an oxidation state: in a salt it's usually smaller, and in an alloy it also counts how the atoms share the space.", "Our own script averages the atoms' charges, and gives any maximum of the density on a bond between two like atoms of a non-metal or metalloid to those atoms.", "Electrons between the atoms, as in an electride, count as an atom's unless the density has a maximum there.", "The remaining notes are on the crystal's structure and ground state.", "r²SCAN can give a metal moments that are too large, or that the real one lacks, and can choose the wrong order."], "caution": "The crystal's structure or ground state is in some doubt; see the notes after the results.", "values": {"mean_charges_e": {"Rh": 0.56, "V": 1.53, "S": -0.86}, "mean_basin_volumes_Å3": {"Rh": 13.9, "V": 9.2, "S": 20.9}}, "structure": {"cell": {"a": 5.844, "b": 5.91, "c": 6.522, "alpha": 90.22, "beta": 116.41, "gamma": 120.05}, "sites": [["Rh", "1a", 0, 0, 0], ["V", "1g", 0, 0.5, 0.5], ["V", "2i", 0.3513, 0.1745, 0.5157], ["S", "2i", 0.1584, 0.9132, 0.7462], ["S", "2i", 0.1577, 0.7457, 0.2449], ["S", "2i", 0.4986, 0.5899, 0.7507]], "relaxed_in": "r²SCAN", "starting_structure": "a calculated one from the Alexandria database"}, "ground_state": {"method": "r²SCAN", "program": "our DFT code", "energy_above_hull_meV_per_atom": 40, "magnetic_order": "antiferromagnetic"}, "notes_on_the_results": {"notes": ["The remaining notes are on the crystal's structure and ground state.", "The ground state's bands, in r²SCAN, touch or overlap only slightly, and that functional can close a real gap."]}, "run_times": {"this_property": ["Our DFT code, r²SCAN single point with Bader charges (20 atoms, 352 k-points, spin-polarised): 3.4 min on 16 vCPUs (AMD EPYC)."]}}